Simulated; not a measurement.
{"formula": "TeO2", "space_group": "Pbca", "property": "lattice thermal conductivity", "of": {"temperature_K": 300}, "method": {"name": "the phonons' Boltzmann equation with three-phonon, four-phonon and isotope scattering, and wave-like tunnelling between branches, on forces from r²SCAN+rVV10", "program": "The DFT code, phono3py 4.13 and FourPhonon 1.3, with our own scripts for the force constants", "known_error": "In our test of r²SCAN+rVV10 near 300 K on 14 crystals of layers or chains, and none of molecules, it was typically a factor of 1.4 from the measured value, and mostly too high."}, "notes": ["The conductivity is a mean over directions, for the perfect lattice as it is at 0 K, whether or not that survives to this temperature.", "The force constants were fitted to the forces in 58 randomly displaced supercells, with Born charges found by perturbation theory with r²SCAN.", "Across weak bonds the value is the least sure: in three layered crystals, other random supercells moved it by 11 to 24%, and the ratio of the best direction to the worst by up to 37%.", "The strongest bonds set the cubic forces' share, which says little of a loosely held atom.", "The carriers' medians are weighted by the heat that each mode carries, and that of the free path needn't be the product of the other two. These medians follow whichever modes still carry the heat, so more scattering can raise them.", "The carriers' speed along a direction is only its part that way, and the figures that name no direction are of the mean.", "Branches are counted from the lowest at each wavevector.", "The phonons' mesh has 243 wavevectors, and a listed mode's share of the heat is that of all its equivalent wavevectors together. The modes nearest Γ also stand for the longer waves that the mesh misses, so their shares, and those of the lowest frequencies, depend on the mesh.", "Tunnelling between branches is in the conductivity, and is left out of the shares of the heat and of the medians.", "The grains' walls are taken to scatter every phonon. The values by axis within one grain have the bulk crystal's tunnelling.", "An element's sites are numbered in the order in which the structure lists them.", "Wavevectors q are in the reciprocal axes of the conventional cell.", "The values leave out spin–orbit coupling.", "The remaining notes are on the crystal's structure and ground state.", "A real form can lie above another if it is made at high pressure or temperature. DFT can also misrank two forms, as r²SCAN puts rutile above anatase, and hcp Co above bcc.", "The gap in r²SCAN+rVV10 is typically 20 to 30% too narrow, by our tests."], "structure": {"cell": {"a": 5.359, "b": 5.61, "c": 12.159}, "sites": [["Te", "8c", 0.0205, 0.123, 0.1177], ["O", "8c", 0.139, 0.1697, 0.9715], ["O", "8c", 0.2137, 0.0808, 0.6666]], "relaxed_in": "r²SCAN+rVV10", "starting_structure": "a measured one from the Crystallography Open Database"}, "values": {"conductivity_W_per_m_K": 4.0, "conductivity_by_axis_W_per_m_K": {"a": 3.8, "b": 6.8, "c": 1.4}, "isotopically_pure_conductivity_W_per_m_K": 4.0, "conductivity_in_100_nm_grains_W_per_m_K": 3.0, "conductivity_by_axis_within_one_100_nm_grain_W_per_m_K": {"a": 3.0, "b": 5.2, "c": 0.96}, "frequency_below_which_heat_is_carried_in_100_nm_grains_cm-1": {"50%": 52, "90%": 263}, "percent_of_heat_by_the_lowest_three_branches_in_100_nm_grains": 44, "lattice_thermal_diffusivity_mm2_per_s": 1.8, "isochoric_heat_capacity_MJ_per_m3_K": 2.15, "heat_carriers": {"median_free_path_nm": 25, "median_speed_km_per_s": 2.0, "median_lifetime_ps": 12, "percent_of_heat_capacity_that_carries_half_the_heat": 2.0}, "heat_carriers_along_the_best_direction": {"median_speed_km_per_s": 1.9, "median_lifetime_ps": 12, "percent_of_heat_capacity_that_carries_half_the_heat": 1.5}, "heat_carriers_along_the_worst_direction": {"median_speed_km_per_s": 1.2, "median_lifetime_ps": 19, "percent_of_heat_capacity_that_carries_half_the_heat": 0.25}, "frequency_below_which_heat_is_carried_cm-1": {"50%": 46, "90%": 185}, "percent_of_heat_by_frequency_cm-1": {"0 to 50": 57, "50 to 100": 28, "100 to 150": 3, "150 to 200": 3, "200 to 250": 1, "250 to 300": 2, "300 to 350": 1, "over 350": 5}, "percent_of_heat_by_branch": {"1": 20, "2": 19, "3": 12, "4": 11, "5": 11, "6": 4, "7 to 72": 24}, "modes_that_carry_the_most_heat": [{"branch": 5, "at": "q = (1/9, 1/9, 1/3)", "equivalent_wavevectors": 8, "frequency_cm-1": 46, "speed_km_per_s": 3.4, "lifetime_ps": 15, "percent_of_heat": 2.7}, {"branch": 4, "at": "q = (1/9, 1/9, 0)", "equivalent_wavevectors": 4, "frequency_cm-1": 40, "speed_km_per_s": 3.9, "lifetime_ps": 20, "percent_of_heat": 2.1}, {"branch": 2, "at": "q = (1/9, 0, 0)", "equivalent_wavevectors": 2, "frequency_cm-1": 18, "speed_km_per_s": 2.7, "lifetime_ps": 70, "percent_of_heat": 2.0}, {"branch": 3, "at": "q = (0, 1/9, 0)", "equivalent_wavevectors": 2, "frequency_cm-1": 27, "speed_km_per_s": 3.8, "lifetime_ps": 36, "percent_of_heat": 2.0}, {"branch": 2, "at": "q = (1/9, 1/9, 0)", "equivalent_wavevectors": 4, "frequency_cm-1": 19, "speed_km_per_s": 2.4, "lifetime_ps": 41, "percent_of_heat": 1.7}, {"branch": 2, "at": "q = (1/9, 1/9, 1/3)", "equivalent_wavevectors": 8, "frequency_cm-1": 26, "speed_km_per_s": 1.9, "lifetime_ps": 24, "percent_of_heat": 1.4}, {"branch": 2, "at": "q = (0, 1/9, 1/3)", "equivalent_wavevectors": 4, "frequency_cm-1": 22, "speed_km_per_s": 2.4, "lifetime_ps": 27, "percent_of_heat": 1.4}, {"branch": 3, "at": "q = (1/9, 0, 0)", "equivalent_wavevectors": 2, "frequency_cm-1": 20, "speed_km_per_s": 2.8, "lifetime_ps": 44, "percent_of_heat": 1.4}], "heat_capacity_weighted_anharmonic_linewidth_percent_of_frequency": 2.3, "cubic_forces_at_classical_thermal_displacements_percent_of_harmonic": 15, "four_phonon_percent_of_heat_carrying_phonons_scattering": 9, "tunnelling_percent_of_conductivity": 6}, "measured": ["Measured on TeO2 (paratellurite, P41212): thermal conductivity 3 W/(m K) (single crystal).", "Measured on TeO2 (paratellurite, P41212): thermal conductivity 3 W/(m K) (in the basal plane)."], "ground_state": {"method": "r²SCAN+rVV10", "program": "dft", "energy_above_hull_meV_per_atom": 7, "magnetic_order": "none"}, "notes_on_the_results": {"notes": ["The conductivity would be 10% higher without four-phonon scattering, and 4% lower in the relaxation-time approximation.", "Our own correction for the longest sound waves, which phono3py's mesh samples poorly, gives 9% of the conductivity.", "Tunnelling isn't calculated again for the mean values without four-phonon scattering, with one isotope of each element and in grains, but is held at 0.24 W/(m K).", "By the fitted force constants, the lowest optical mode at Γ is 30 cm⁻¹, moving the atoms mostly along a, with 79% of its kinetic energy on Te and 21% on O (11% on O1); and the lowest mode of the waves that double the cell, at q = (0, 0, 1/2), is 19 cm⁻¹, moving the atoms mostly along a, with 80% of its kinetic energy on Te and 20% on O (11% on O1). Under 40 cm⁻¹ the fit can be off by tens of cm⁻¹, and can hide a weak instability.", "A separate calculation of its harmonic spectrum, by frozen waves, found no imaginary mode at its own wavevectors.", "The remaining notes are on the crystal's structure and ground state.", "The crystal lies 7 meV per atom above another structure of this formula, a measured one (COD 1530871) in space group P4_32_12, whose strongest bonds, judged by their lengths, form a three-dimensional network."]}, "run_times": {"this_property": ["Drawing of randomly displaced supercells: 2 s on 4 vCPUs (AMD EPYC).", "r²SCAN+rVV10 single point, 54 runs: from 7 s (120 atoms, 1 k-point) to 46 s (120 atoms, 2×2×2 k-mesh) on 16 vCPUs (AMD EPYC), summing to 12 min.", "r²SCAN+rVV10 single point, 8 runs (72 atoms, 2 k-points): 15 to 17 s each on 4 vCPUs (AMD EPYC), summing to 2.1 min.", "r²SCAN DFPT permittivity and Born charges with their ground state (24 atoms, 48 k-points, further k-points of its own for the field's response): 36 s on 16 vCPUs (AMD EPYC).", "phono3py and FourPhonon, phonon Boltzmann transport with three-phonon scattering and randomly sampled four-phonon processes, after a fit of force constants to given forces (24 atoms, 243 three-phonon q-points): 6.2 min on 16 vCPUs (AMD EPYC).", "Together these used 5.2 vCPU-hours."]}}